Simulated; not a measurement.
{"formula": "Ca2TiO4", "space_group": "Pnma", "property": "point defect", "of": {"defect": "interstitial H"}, "method": {"name": "HSE06 supercell at one k-point, with the atoms held where r²SCAN left them after a search in PBEsol, and corrected for its size", "program": "VASP 6.6.1, with our DFT code for the band gap and the permittivities, and pydefect 0.10.1 for the correction", "known_error": "Hydrogen's levels were 0.09 eV from measured ones on average in eight semiconductors, though in wide gaps it came out deep where a shallow state is also seen."}, "notes": ["Charges from +1 to −1 were calculated, in a supercell of 112 atoms whose images lie 12.7 Å apart. There, at one mean-value k-point, away from Γ, VASP relaxed eleven defect structures with PBEsol, and then, with r²SCAN, the best at each charge that the defect held. A relaxation stops, often at its first step in the second functional, once it is predicted to gain under 4 meV more in the first or 8 meV in the second, and that gain is counted. One that runs out of steps may have up to 50 meV left. The size correction (after Kumagai and Oba) uses a static permittivity of 8.2 to 8.6 by axis.", "Only its likeliest places were calculated, so a lower one may have been missed. Only the nearest neighbours are listed, so longer bonds may be left out.", "In such a compound of Ti, HSE06's gap may be too wide as well as too narrow, and the levels' depths err with it.", "The remaining notes are on the crystal's structure and ground state.", "In a wide-gap oxide of Ti, V, Nb, Ta, Mo or W, the gap in r²SCAN is typically 0 to 15% below the measured edge of absorption, by our tests."], "values": {"host_band_gap_eV": 5.83, "stable_charges": [1, -1], "transition_levels": [{"charges": "+1/-1", "above_valence_band_eV": 4.0, "below_conduction_band_eV": 1.83}]}, "structure": {"cell": {"a": 11.356, "b": 6.754, "c": 5.39}, "sites": [["Ca", "4a", 0, 0, 0], ["Ca", "4c", 0.2223, 0.25, 0.4929], ["Ti", "4c", 0.4038, 0.25, 0.9351], ["O", "4c", 0.0479, 0.25, 0.7152], ["O", "4c", 0.4071, 0.25, 0.2755], ["O", "8d", 0.1633, 0.5397, 0.2802]], "relaxed_in": "r²SCAN", "starting_structure": "a guess, made by putting other elements into another crystal's structure, and relaxing or resizing it with learned potentials"}, "ground_state": {"method": "r²SCAN", "program": "our DFT code", "energy_above_hull_meV_per_atom": 0, "magnetic_order": "none"}, "notes_on_the_results": {"notes": ["VASP then ran HSE06 on three of the defect's structures and on the perfect cell, with the atoms held. Those are the states that were stable in r²SCAN or might become so, and the hybrid hasn't tested any other charge. The valence-band top is the perfect cell's highest level, moved by r²SCAN's step from its k-point to the true top, and the gap of 5.8 eV is HSE06's by our DFT code.", "As the Fermi level rises through the gap, the defect's charge goes from +1 to −1. (+1/−1) lies 4.00 eV above the valence-band top and 1.83 eV below the conduction-band bottom. It takes more than one electron at once (negative U), and there the charge 0 lies 0.59 eV higher.", "Counting from the valence-band top, the study from r²SCAN's energies, in the same gap, has (+1/−1) at 3.84 eV.", "At a charge of +1, it has 1 O at 0.99 Å. At a charge of −1, it has 1 Ti at 2.10 Å, 3 Ca at 2.31 to 2.67 Å and 1 O at 2.56 Å."]}, "run_times": {"this_property": ["Our DFT code, r²SCAN single point (28 atoms, 24 k-points): 15 s on 4 vCPUs (AMD EPYC).", "Our DFT code, HSE06 single point (28 atoms, 18 k-points): 84 s on 16 vCPUs (AMD EPYC).", "Our DFT code, r²SCAN single point with band energies (28 atoms, 64 k-points, bands at 4 k-points): 12 s on 16 vCPUs (AMD EPYC).", "Our DFT code, r²SCAN DFPT Γ-point phonons, permittivity and Born charges with their ground state (28 atoms, 24 k-points, further k-points of its own for the field's response): 58 s on 16 vCPUs (AMD EPYC).", "pydefect, finite-size charge corrections, 13 runs: 2 to 3 s each on 4 vCPUs, summing to 35 s.", "Its runs, timed or not, include those on the perfect crystal, and the semilocal search for the defect's structures."]}}